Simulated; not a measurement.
{"formula": "ZnV3O7", "space_group": "P-1", "property": "core-level shift in X-ray photoemission", "of": {"line": "O 1s", "reference": "IrO₂, in space group 136"}, "method": {"name": "r²SCAN without a U or spin–orbit coupling, with a core electron taken out of one atom in a supercell of 88 atoms, and the valence electrons relaxed (ΔSCF). Our own script subtracts the reference crystal's result", "program": "VASP 6.6.1, with our DFT code and pydefect 0.10.1 for a charged supercell's images", "known_error": "Our only tests on magnets were ten lines of Fe, Co, Ni, NiO, Co₃Sn₂S₂, CuBi₂O₄ and VN (to which r²SCAN gives moments), of which divalent Cu's lay 1.5 eV below the measured one, and the others from 0.7 below to 0.4 above, while in ionic oxides without moments most lines were about 1 eV too high."}, "notes": ["The hole leaves the supercell charged. The screening part includes a correction of +0.34 eV for its periodic images, with the electrons' permittivity of 3.8 to 8.2 that our DFT code gives in PBEsol+U.", "Counted from the valence band's top, as the known error's measurements of such crystals are too, a shift tells as much of that top as of the atom's charge. Counted from the Fermi level, as most spectra are, the line would lie higher by up to that top's real distance from the conduction band. The top is r²SCAN's, whose error differs between kinds of state, so a small shift between two crystals with unlike tops may be the functional's.", "The sites of O are numbered as the structure lists them, and a value without a site is the mean over its atoms.", "A positive shift is a higher binding energy than the reference's. The initial-state part is from the level's depth in the ground state, and the screening part is positive where the hole is screened less well than in the reference. Satellites, vibrations and surfaces are left out.", "The level's depth is from the crystal's own cell, and the screening part from two runs of the supercell with the same settings, with the hole and without. There the hole's atom is a species of its own, and the others may have softer PAW files.", "The reference was calculated at its measured structure.", "The remaining notes are on the crystal's structure and ground state.", "r²SCAN+U can choose the wrong magnetic order, or give one to a crystal that really has none.", "A U can give moments to a compound with one d electron that really has none, as it does the metal SrVO₃, and VO₂, whose ions really pair."], "values": {"binding_energy_from_the_valence_band_top_eV": 529.55, "binding_energy_shift_eV": -0.45, "initial_state_part_eV": -1.2, "screening_part_eV": 0.74, "binding_energy_from_the_valence_band_top_by_site_eV": {"O1": 529.61, "O2": 529.65, "O3": 529.38, "O4": 529.88, "O5": 529.53, "O6": 529.4, "O7": 529.36}, "binding_energy_shift_by_site_eV": {"O1": -0.39, "O2": -0.35, "O3": -0.62, "O4": -0.12, "O5": -0.47, "O6": -0.6, "O7": -0.64}, "initial_state_part_by_site_eV": {"O1": -1.08, "O2": -1.03, "O3": -1.3, "O4": -1.15, "O5": -1.28, "O6": -1.29, "O7": -1.27}, "screening_part_by_site_eV": {"O1": 0.69, "O2": 0.68, "O3": 0.68, "O4": 1.03, "O5": 0.81, "O6": 0.69, "O7": 0.63}, "counted_from": "the valence band's top", "reference_counted_from": "the Fermi level"}, "structure": {"cell": {"a": 6.516, "b": 6.592, "c": 6.627, "alpha": 71.08, "beta": 71.4, "gamma": 72.09}, "sites": [["Zn", "2i", 0.1457, 0.127, 0.1158], ["V", "2i", 0.1234, 0.2755, 0.5758], ["V", "2i", 0.2791, 0.5852, 0.1289], ["V", "2i", 0.4236, 0.8543, 0.7079], ["O", "2i", 0.011, 0.3271, 0.8739], ["O", "2i", 0.117, 0.9879, 0.6752], ["O", "2i", 0.1685, 0.5805, 0.4439], ["O", "2i", 0.2568, 0.2632, 0.2614], ["O", "2i", 0.3343, 0.877, 0.0004], ["O", "2i", 0.4151, 0.5501, 0.8365], ["O", "2i", 0.4458, 0.1655, 0.5775]], "relaxed_in": "r²SCAN+U (U = 1 eV on V)", "starting_structure": "a guess, made by putting other elements into another crystal's structure, and relaxing or resizing it with learned potentials"}, "ground_state": {"method": "r²SCAN+U", "program": "our DFT code", "energy_above_hull_meV_per_atom": 89, "magnetic_order": "ferrimagnetic"}, "notes_on_the_results": {"notes": ["The spins were started in the crystal's ferrimagnetic order, but without its U. The reference, IrO₂, is calculated with no moments allowed, so any shift includes what the moments themselves do.", "In r²SCAN, whose gaps are usually too narrow, the hole at O2 and O3 pulls an empty level down to the valence band, and 0.2 electrons fall into it. That makes the energy less sure than usual. If a real hole does so too, its line has satellites, and this is the energy of its best screened part.", "The remaining notes are on the crystal's structure and ground state.", "The crystal's relaxation began in space group R-3 with 22 atoms in the primitive cell, and didn't keep that symmetry."]}, "run_times": {"this_property": ["Our DFT code, PBEsol+U DFPT permittivity and Born charges with their ground state (22 atoms, 150 k-points, further k-points of its own for the field's response, spin-polarised): 2.1 min on 16 vCPUs (AMD EPYC).", "pydefect, image-charge correction: 2 s on 4 vCPUs (AMD EPYC).", "Its runs, timed or not, include those on its reference."]}}